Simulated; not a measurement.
{"material": "amorphous Ga₃₁In₂₉Sn₂₁Zn₁₉ oxide", "nominal_atomic_percent": {"Ga": 12.35, "In": 11.55, "O": 60.16, "Sn": 8.37, "Zn": 7.57}, "how_its_cells_were_made": "The learned potential PET-MAD-S 1.6 cooled 6 melts of about 100 atoms (starting temperature 3400 to 4200 K) at 75 to 92 K/ps, with its pressure corrected to DFT's, to 45% of their starting temperature, and then to 300 K in a few ps. VASP, in r²SCAN+rVV10 without spin, then relaxed each glass's atoms and volume at 0 K. Springs kept the hot anions from pairing. So fast a quench leaves more disorder than a real glass has, and the composition may really crystallise or unmix.", "cells": 6, "density": {"method": "The volume that VASP's r²SCAN+rVV10 gave after the learned potential's quench.", "known_error": "It was 4% from the measured density (root mean square) in 45 oxide glasses and dense films.", "g_per_cm3": 6.17}, "thermal_conductivity": {"method": "Calculated by the harmonic theory of Allen and Feldman, in r²SCAN+rVV10 without spin, by our plane-wave PAW DFT code. That relaxed each cell's atoms again at its volume, to 0.003 eV/Å, and found its force constants by perturbation theory, at 500 eV and Γ. They were interpolated to 4×4×4 wavevectors, with the long-ranged forces of the Born charges. A mode's diffusivity sums its couplings to the others by the heat flux, and we gave that sum's delta function a Gaussian's standard deviation of 1 meV, which is four spacings of the lower half of the modes. The modes have Bose–Einstein statistics, and the structure is frozen at every temperature. Anharmonicity, the long free paths of sound waves, any electrons' heat and a film's interfaces are left out.", "known_error": "It usually reads low, and it failed its check on films. For about 55 bulk oxide glasses at room temperature, it gave a median 0.8 of the measured value, and 0.65 to 1.1 for eight in ten. About a quarter of those were measured as diffusivities, which we multiplied by our own heat capacities. For 19 oxide and nitride films the median was 0.8 too, but that range was 0.5 to 1.6, and it predicted the changes between one laboratory's films no better than assuming none. In–Zn and In–Ga–Zn oxides read 0.45 to 0.75, and no oxide of Hf or Zr could be checked. Other temperatures are nearly unchecked, and the cold values can be much lower still, as Si₃N₄'s was at 100 K.", "numerical_tests": "In tests on three to fourteen oxide cells each, other k-points, a higher cutoff or HSE06 moved the value at 300 K by under 2%. Twice the atoms moved Al₂O₃'s by 2%, and SiO₂'s by −1 ± 8%. VASP's force constants, with our own sum, agreed within 3% in two cells.", "at_300_k_w_per_m_k": 0.788, "its_standard_error_over_the_cells": 0.02, "by_cell_at_300_k_w_per_m_k": {"1": 0.721, "2": 0.847, "3": 0.81, "4": 0.747, "5": 0.77, "6": 0.834}, "thermal_diffusivity_at_300_k_mm2_per_s": 0.309, "by_temperature_w_per_m_k": {"100 K": 0.441, "150 K": 0.581, "200 K": 0.676, "250 K": 0.742, "300 K": 0.788, "400 K": 0.844, "500 K": 0.874, "600 K": 0.892}}, "minimum_thermal_conductivity": {"method": "Cahill and Pohl's formula, for comparison, with the speeds of sound from Voigt's averages of VASP's r²SCAN+rVV10 elastic constants. For those a learned potential proposed how the ions follow a strain.", "known_error": "For about 75 oxides and nitrides, the value at 300 K was a median 1.0 times the measured one, and 0.7 to 1.6 for eight in ten. Such cells' Young's moduli average about a fifth under the measured ones, so the speeds are probably a tenth low.", "longitudinal_and_transverse_speeds_km_per_s": [5.01, 2.58], "at_300_k_w_per_m_k": 0.94, "at_high_temperature_w_per_m_k": 1.1}, "thermodynamics": {"method": "Our harmonic sums over the same r²SCAN+rVV10 modes of our DFT code, at constant volume.", "known_error": "They weren't checked against measurements. They leave out anharmonicity, expansion, the glass transition and the configurational entropy.", "heat_capacity_j_per_g_k": {"100 K": 0.182, "150 K": 0.266, "200 K": 0.331, "250 K": 0.379, "300 K": 0.414, "400 K": 0.458, "500 K": 0.483, "600 K": 0.499}, "vibrational_entropy_at_300_k_j_per_k_and_mole_of_atoms": 21.0, "zero_point_energy_mev_per_atom": 65.2}, "vibrations": {"method": "Our sums over the same harmonic r²SCAN+rVV10 modes and Allen–Feldman diffusivities of our DFT code, with the cells pooled. A participation ratio is 1 where all atoms share a mode's energy equally.", "known_error": "They weren't checked against measurements. In four cells of various glasses, VASP's wavenumbers agreed within about 5 cm⁻¹ (root mean square). So small a cell describes the lowest band poorly, and overstates a localised mode's participation ratio.", "columns": ["per cent of the modes", "their mean diffusivity in mm²/s", "per cent of the conductivity at 300 K", "their mean participation ratio at Γ", "per cent of the infrared intensity at Γ, by the Born charges of every cell"], "by_wavenumber_per_cm": {"0 to 50": [1.6, 0.887, 6.1, 0.16, 0.1], "50 to 100": [8.3, 0.471, 16.3, 0.27, 1.1], "100 to 150": [11.4, 0.406, 19.0, 0.33, 2.5], "150 to 200": [10.1, 0.367, 14.7, 0.38, 4.0], "200 to 250": [8.9, 0.3, 10.2, 0.4, 5.0], "250 to 300": [7.9, 0.243, 7.0, 0.38, 7.6], "300 to 350": [6.6, 0.207, 4.7, 0.32, 9.6], "350 to 400": [6.1, 0.21, 4.1, 0.26, 10.8], "400 to 450": [5.3, 0.214, 3.4, 0.22, 11.6], "450 to 500": [5.8, 0.233, 3.7, 0.24, 14.5], "500 to 550": [6.0, 0.233, 3.6, 0.24, 10.1], "550 to 600": [6.0, 0.218, 3.0, 0.22, 7.7], "600 to 650": [5.1, 0.184, 2.0, 0.19, 6.6], "650 to 700": [5.0, 0.163, 1.5, 0.16, 4.6], "700 to 750": [3.3, 0.094, 0.5, 0.09, 2.2], "750 to 800": [2.2, 0.043, 0.1, 0.04, 1.4], "800 to 850": [0.4, 0.018, 0.0, 0.03, 0.4], "850 to 900": [0.1, 0.005, 0.0, 0.01, 0.1]}}, "dielectric_response": {"method": "Perturbation theory in r²SCAN+rVV10 by our DFT code, on a shifted 2×2×2 mesh, with the ions' part from the harmonic modes at Γ. One soft mode can dominate that part in a cell, so these are medians over every cell.", "known_error": "These weren't themselves checked against measurements. In 356 oxide cells both constants were a median 2% above those of a method in VASP, whose static constant erred by about 25% against measured oxides. That one was 1.6 to 1.8 times too high for five of nine films with much La or Zr, and only 0.4 to 0.6 of the four highest measured constants, those of Nb₂O₅, SrTa₂O₆, LaLuO₃ and a bismuth borate.", "electronic_dielectric_constant": 4.14, "static_dielectric_constant": 13.7, "mean_born_charges_e": {"Ga": 2.98, "In": 3.26, "O": -2.07, "Sn": 4.01, "Zn": 2.18}}, "run_times": ["r²SCAN+rVV10 relaxation, perturbation theory with a field and Allen–Feldman sums in our DFT code, 6 runs (100 to 101 atoms): 548 to 707 s each on 16 vCPUs (AMD EPYC)."]}